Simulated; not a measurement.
{"formula": "TiP2S6", "space_group": "Fdd2", "property": "band gap", "method": {"name": "HSE06, without phonons or spin–orbit coupling, but for the values that name the coupling", "program": "dft", "known_error": "In our tests on 150 semiconductors to which it gave 1 to 4 eV, HSE06 missed the measured gap by 0.3 eV on average, and was up to about 1 eV too narrow in ionic ones."}, "notes": ["HSE06's band edges were sought on its k-mesh, at points where the ground state's bands lie at or near their edges, and where its own levels pointed to a narrower gap. So a place that symmetry doesn't fix is usually taken from those bands, and is only rough.", "Coordinates of k are in the reciprocal axes of the conventional cell."], "caution": "The crystal's structure or ground state is in some doubt; see the notes after the results.", "values": {"band_gap_eV": 2.33, "gap_type": "indirect, but nearly direct", "valence_top_at": "near k = (0.49, 0.29, 0.01)", "conduction_bottom_at": "Γ", "least_direct_gap_eV": 2.36, "least_direct_gap_at": "near k = (0.5, 0.17, 0)", "band_gap_with_spin_orbit_eV": 2.32}, "structure": {"cell": {"a": 7.629, "b": 11.147, "c": 21.025}, "sites": [["Ti", "8a", 0, 0, 0], ["P", "16b", 0.112, 0.0626, 0.1625], ["S", "16b", 0.013, 0.23, 0.1722], ["S", "16b", 0.0182, 0.2178, 0.9879], ["S", "16b", 0.0182, 0.2713, 0.329]], "relaxed_in": "r²SCAN+rVV10", "starting_structure": "a calculated one from the Materials Project"}, "ground_state": {"method": "r²SCAN+rVV10", "program": "dft", "energy_above_hull_meV_per_atom": 0, "band_gap_eV": 1.58, "magnetic_order": "none"}, "notes_on_the_results": {"notes": ["The gap with spin–orbit coupling is HSE06's, less the 0.01 eV that the coupling takes from the gap in r²SCAN on this structure.", "The remaining notes are on the crystal's structure and ground state.", "The crystal's relaxation began in space group P1 with 18 atoms in the primitive cell, and ended within 0.03 Å of the higher symmetry of space group Fdd2.", "Learned potentials relaxed some other structures of this formula and put them higher, and DFT didn't calculate them, so one may still be lower."]}, "run_times": {"this_property": ["HSE06 single point with band energies (18 atoms, 24 k-points, bands at 8 k-points): 35 s on 32 vCPUs (AMD EPYC).", "r²SCAN single point (18 atoms, 24 k-points): 17 s on 4 vCPUs (AMD EPYC).", "r²SCAN single point (18 atoms, 100 k-points): 14 s on 16 vCPUs (AMD EPYC).", "r²SCAN single point with band energies, 3 runs (18 atoms, 24 k-points): from 11 s (bands at 30 k-points) to 25 s (bands at 105 k-points) on 16 vCPUs (AMD EPYC), summing to 52 s.", "r²SCAN+SOC single point with band energies (18 atoms, 24 k-points, with a search for the band edges over many further k-points): 89 s on 16 vCPUs (AMD EPYC).", "Together these used 61 vCPU-minutes.", "Of these, the runs added for a study of the band edges with spin–orbit coupling (methods run: r²SCAN, r²SCAN+SOC) used 42 vCPU-minutes.", "A calculation may also rest on runs that weren't added for it."]}}